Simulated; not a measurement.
{"formula": "Pd2ZrSn", "space_group": "Fm-3m", "property": "relaxed structure and ground state", "method": {"name": "AM05", "program": "VASP 6.6.1", "in_general": "The crystal is relaxed with density functional theory in VASP, a plane-wave PAW code, using AM05, a GGA functional, with spin. DFT starts from a learned potential's guess (PET-MAD or PET-OMat) where that lies near the starting structure, and from the starting structure too where the guess goes far. A few collinear magnetic orders are tried wherever a moment survives, and the relaxation keeps the starting symmetry unless such an order lowers it. All this is at 0 K, for perfectly ordered crystals, without zero-point energy, spin–orbit coupling, a Hubbard U or long-range dispersion forces. VASP gives the energies, forces and stresses, and our own optimiser moves the atoms and the cell, with the stress corrected for the finite cutoff."}, "values": {"volume_Å3_per_atom": 17.48, "density_g_per_cm3": 10.04, "band_gap_eV": 0.0, "magnetic_order": "none"}, "structure": {"cell": {"a": 6.539}, "sites": [["Pd", "8c", 0.25, 0.25, 0.25], ["Zr", "4a", 0, 0, 0], ["Sn", "4b", 0.5, 0.5, 0.5]], "relaxed_in": "AM05", "starting_structure": "a calculated one from the Materials Cloud three-dimensional crystals database, as copied in the data set Massive Atomic Diversity", "before_relaxation": {"space_group": "Fm-3m", "cell": {"a": 6.542}, "sites": [["Pd", "8c", 0.25, 0.25, 0.25], ["Zr", "4a", 0, 0, 0], ["Sn", "4b", 0.5, 0.5, 0.5]]}}, "notes_on_the_results": {"notes": ["Relaxed Pd₂ZrSn: space group Fm-3m, 4 atoms in the primitive cell, 17.48 Å³ per atom, 10.04 g/cm³", "Neighbours: Pd has 4 Sn at 2.83 Å, 4 Zr at 2.83 Å and 6 Pd at 3.27 Å. Zr has 8 Pd at 2.83 Å and 6 Sn at 3.27 Å. Sn has 8 Pd at 2.83 Å and 6 Zr at 3.27 Å.", "Elemental Zr couldn't be calculated in AM05, so there is no formation energy.", "Magnetism: no moments. No lower state came from starting with parallel spins.", "Band gap (AM05): none, so it is a metal. The density of states at the Fermi level, averaged over about 0.1 eV, is 0.43 per eV per atom."]}, "run_times": {"this_calculation": ["VASP, AM05 single point, 3 runs (4 atoms, light settings): from 18 s (4×4×4 k-mesh, spin-polarised) to 25 s (7×7×7 k-mesh, spin-polarised) on 16 vCPUs (AMD EPYC), summing to 62 s.", "The learned potential PET-OMat, finite-difference Hessian to precondition DFT's relaxation, 2 runs (4 atoms): 11 s each on 4 vCPUs (AMD EPYC).", "VASP, AM05 relaxation, 2 runs (4 atoms, 3 steps): 58 s (7×7×7 k-mesh) and 1.8 min (12×12×12 k-mesh) on 16 vCPUs (AMD EPYC).", "VASP, AM05 single point with band energies (4 atoms, 9×9×9 k-mesh, bands at 72 k-points): 39 s on 16 vCPUs (AMD EPYC).", "Together these used 73 vCPU-minutes."]}}